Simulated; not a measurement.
{"formula": "LiBaSbCl6", "space_group": "P312", "property": "spin–orbit splittings at the band edges", "method": {"name": "r²SCAN with spin–orbit coupling", "program": "our DFT code", "known_error": "In our tests on 11 semiconductors with no atom heavier than tellurium, r²SCAN's split-off energies were typically 5% under the measured ones (in Carrier and Wei, arXiv:cond-mat/0403409), while its gaps are usually too narrow, and its spin splittings have had only one test against measurement (Sakano et al., arXiv:1205.3005)."}, "notes": ["The bands, and so the gap, were made self-consistent with spin–orbit coupling, with no atom moved.", "Coordinates of k are in the reciprocal axes of the conventional cell.", "The remaining notes are on the crystal's structure and ground state.", "The gap of a halide in r²SCAN+rVV10 is typically 25 to 35% too narrow, by our tests.", "With spin–orbit coupling a gap in r²SCAN+rVV10 is usually too narrow, so it needn't be nearer the real one than the gap without."], "structure": {"cell": {"a": 6.737, "c": 6.587}, "sites": [["Li", "1a", 0, 0, 0], ["Ba", "1d", "1/3", "2/3", 0.5], ["Sb", "1e", "2/3", "1/3", 0], ["Cl", "6l", 0.323, 0.0303, 0.7723]], "relaxed_in": "r²SCAN+rVV10", "starting_structure": "a calculated one from the Alexandria database"}, "values": {"r²SCAN_gap_without_the_coupling_eV": 3.59, "r²SCAN_gap_with_the_coupling_eV": 3.3, "valence_top_at": "A", "conduction_bottom_at": "near k = (0.67, −0.33, 0.25)", "valence_spin_splitting_meV": 0, "valence_spin_splitting_coefficient_α_eV_Å": "under 0.05", "conduction_spin_splitting_meV": 340}, "ground_state": {"method": "r²SCAN+rVV10", "program": "our DFT code", "energy_above_hull_meV_per_atom": 68, "magnetic_order": "none"}, "repeats": [{"of": "a study of the band edges with spin–orbit coupling", "report": ["VASP calculated the crystal again in r²SCAN with spin–orbit coupling, self-consistently and with no atom moved. VASP's levels were taken at the k-points of our DFT code's edges. The bands without the coupling are our DFT code's, and so is the finding of which levels have opposed spins.", "Band gap with the coupling: 3.30 eV, indirect, from A to a point near k = (0.67, −0.33, 0.25). At the conduction edge's k-point the direct gap is only 36 meV wider. Here k is in the reciprocal axes of the conventional cell.", "Without the coupling, neither edge is a threefold level that lies clear of the other bands, so no split-off energy is given.", "Spins at the valence edge: the band's two branches lie within 1 meV of each other. Near A they have no splitting that is linear in k, or one with a coefficient under 0.05 eV Å. The fit gives about 0.011, which is too small for this tool to resolve.", "Spins at the conduction edge: the band's two branches lie 340 meV apart. The edge is a valley away from the k-points at which time reversal makes them meet, so it has no linear coefficient."]}], "notes_on_the_results": {"notes": ["Without the coupling, neither edge is a threefold level that lies clear of the other bands, so no split-off energy is given.", "Spins at the valence edge: the band's two branches lie within 1 meV of each other. Near A they have no splitting that is linear in k, or one with a coefficient under 0.05 eV Å. The fit gives about 0.009, which is too small to be resolved here.", "Spins at the conduction edge: the band's two branches lie 341 meV apart, with their spins along [0 0 1]. The edge is a valley away from the k-points at which time reversal makes them meet, so it has no linear coefficient. Of such points the band comes nearest to the edge at A, 208 meV higher, near which its branches part by 2αk, with α of 0.34 eV Å across [0 0 1] and 0.10 along it."]}, "run_times": {"this_property": ["Our DFT code, r²SCAN single point, 2 runs (9 atoms): 15 s (4×4×4 k-mesh) and 21 s (150 k-points) on 4 vCPUs (Intel Xeon).", "Our DFT code, r²SCAN single point with band energies, 2 runs (9 atoms, 4×4×4 k-mesh): 18 s (bands at 16 k-points) and 29 s (bands at 49 k-points) on 4 vCPUs (Intel Xeon).", "Our DFT code, r²SCAN+SOC single point with band energies (9 atoms, 4×4×4 k-mesh, with a search for the band edges over many further k-points): 27 s on 16 vCPUs (Intel Xeon).", "Together these used 13 vCPU-minutes."]}}